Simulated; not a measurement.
{"formula": "Cu2MgSiSe2.5S1.5", "space_group": "Pmn2_1", "property": "random alloy", "of": {"alloy": "Cu2MgSi(Se1-xSx)4", "x": 0.375}, "method": {"name": "r²SCAN on a special quasirandom cell of 96 atoms, at 0 K and without the entropy of mixing; the gap is HSE06's without spin–orbit coupling, self-consistent on one k-point, plus what a dense mesh adds in the end members, and with degenerate band edges averaged", "program": "The DFT code, and icet 4.0 for the arrangement", "known_error": "In our tests on 80 compounds of Cu or Ag, HSE06 missed the measured gap by 0.35 eV on average, and was usually too narrow; in 15 alloys, mostly of tetrahedral semiconductors, its bowing was 0.2 eV off on average."}, "notes": ["A point with no name holds a band edge of an end member, and in the alloy may lie on a valley's slope.", "The distances are means over each shared site's 4 nearest atoms.", "S is spread evenly over 3 kinds of site, though real atoms may prefer one.", "The formation energy is relative to fcc Cu, hcp Mg, diamond Si, trigonal Se and orthorhombic S₈.", "Coordinates of k are in the reciprocal axes of the conventional cell."], "values": {"band_gap_eV": 2.4, "band_gap_with_spin_orbit_eV": 2.39, "gap_type": "direct", "valence_top_at": "Γ", "conduction_bottom_at": "Γ", "gaps_to_the_conduction_edge_at_other_points_eV": {"near k = (0, 0, 0.39)": 2.72}, "bowing_at_this_x_eV": 0.26, "end_members_gaps_in_this_structure_eV": {"Cu2MgSiSe4": 2.1, "Cu2MgSiS4": 3.07}, "mixing_energy_meV_per_atom": 7.6, "interaction_parameter_eV_per_shared_site": 0.065, "formation_energy_eV_per_atom": -0.71, "density_g_per_cm3": 4.27, "volume_Å3_per_atom": 20.65, "volume_above_vegards_law_percent": -0.1, "mean_nearest_neighbour_distances_Å": {"Cu–Se": 2.42, "Cu–S": 2.3, "Mg–Se": 2.58, "Mg–S": 2.48, "Si–Se": 2.29, "Si–S": 2.16}}, "structure": {"cell": {"a": 7.799, "b": 6.635, "c": 6.387}, "sites": [["Cu", "4b", 0.2469, 0.1765, 0], ["Mg", "2a", 0, 0.3443, 0.4907], ["Si", "2a", 0, 0.6763, 0.9916], [{"Se": 0.625, "S": 0.375}, "2a", 0, 0.3551, 0.8882], [{"Se": 0.625, "S": 0.375}, "2a", 0, 0.6957, 0.3429], [{"Se": 0.625, "S": 0.375}, "4b", 0.2302, 0.8394, 0.8683]], "relaxed_in": "r²SCAN", "starting_structure": "one between the relaxed Cu2MgSiSe4 and Cu2MgSiS4, both begun in the structure of Cu2MgSiSe4, which is a measured one from the Crystallography Open Database"}, "ground_state": {"method": "r²SCAN", "program": "dft", "energy_above_hull_meV_per_atom": 24}, "notes_on_the_results": {"notes": ["Among measured and predicted phases the hull is of Cu3SiSe4 (I-42m), Mg2SiS4 (Pnma), Mg2SiSe4 (Pnma) and Cu, and lies 16 meV per atom below the end members in this structure, from which the mixing energy is taken.", "The structure is the supercell's average, in Cu2MgSiSe4's symmetry, and the atoms lie up to 0.21 Å from its sites. A learned potential took the relaxation's first steps, and DFT finished it."]}, "run_times": {"this_property": ["r²SCAN single point, 2 runs (16 atoms): 31 s (120 k-points) and 72 s (36 k-points, spin-polarised) on 4 vCPUs.", "r²SCAN relaxation (16 atoms, 36 k-points, 5 steps): 42 s on 4 vCPUs (Intel Xeon 6975P-C).", "r²SCAN single point with band energies (16 atoms, 36 k-points, bands at 66 k-points): 22 s on 16 vCPUs (AMD EPYC).", "r²SCAN single point with band energies (16 atoms, 36 k-points, bands at 4 k-points): 26 s on 4 vCPUs (Intel Xeon 6975P-C).", "The learned potential PET-MAD, first guess at the structure, which DFT may not use (16 atoms): 21 s on 4 vCPUs (Intel Xeon).", "r²SCAN single point, 4 runs (16 atoms): from 31 s (36 k-points, spin-polarised) to 44 s (48 k-points) on 4 vCPUs (Intel Xeon), summing to 2.5 min.", "r²SCAN relaxation (16 atoms, 36 k-points, 5 steps): 23 s on 4 vCPUs (Intel Xeon).", "r²SCAN relaxation (96 atoms, 2×2×2 k-mesh, 4 steps): 2.5 min on 16 vCPUs (Intel Xeon).", "r²SCAN single point with band energies, 2 runs: 18 s (16 atoms, 36 k-points, bands at 72 k-points) and 58 s (96 atoms, 1 k-point, bands at 4 k-points) on 16 vCPUs (Intel Xeon).", "r²SCAN single point with band energies, 3 runs (16 atoms, bands at 4 k-points): from 13 s to 24 s (both of those: 6 k-points) on 4 vCPUs (Intel Xeon), summing to 55 s.", "The learned potential PET-MAD, relaxations of the shaken end members, with the choice of their supercell (96 atoms): 53 s on 4 vCPUs (AMD EPYC).", "HSE06 single point with band energies, 4 runs (16 atoms, bands at 4 k-points): from 31 s (6 k-points) to 82 s (54 k-points) on 16 vCPUs (Intel Xeon), summing to 3.5 min.", "icet and the learned potential PET-MAD, search for a special quasirandom structure, and its relaxation to start DFT from (96 atoms): 58 s on 4 vCPUs (Intel Xeon).", "r²SCAN+SOC single point with band energies, 2 runs (16 atoms, 6 k-points, bands at 4 k-points): 42 to 61 s each on 4 vCPUs (Intel Xeon).", "HSE06 single point with unfolded bands (96 atoms, 1 k-point, bands at 4 k-points): 39 min on 32 vCPUs (Intel Xeon).", "Together these used 24 vCPU-hours.", "Its runs, timed or not, include those on its pure end members."]}}